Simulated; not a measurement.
{"formula": "Se3S2", "space_group": "Cc", "property": "refractive index and optical absorption", "method": {"name": "r²SCAN+rVV10 by independent particles, moved to HSE06's gap, without excitons, local fields, phonons or spin–orbit coupling", "program": "dft", "known_error": "In our tests on 54 crystals with direct gaps over 1.2 eV, it missed the refractive index measured below the gap by 3% on average, while Abbe numbers were about a quarter too high, and absorption near the edge was often only half the measured."}, "notes": ["Local fields would lower the index and the absorption most for light polarised perpendicular to its chains.", "The onsets share the error of HSE06's gap. In our tests on 150 semiconductors to which it gave 1 to 4 eV, HSE06 missed the measured gap by 0.3 eV on average, and was up to about 1 eV too narrow in ionic ones.", "Coordinates of k are in the reciprocal axes of the conventional cell.", "The remaining notes are on the crystal's structure and ground state.", "The gap in r²SCAN+rVV10 is typically 20 to 30% too narrow, by our tests."], "caution": "The crystal's structure or ground state is in some doubt; see the notes after the results.", "values": {"refractive_index_at_long_wavelengths": 2.37, "electronic_permittivity": 5.61, "refractive_index_at_589_nm": 2.67, "refractive_index_at_589_nm_by_polarisation": {"along b": 2.35, "at 26° from c": 2.72, "at 51° from a": 2.9}, "birefringence_at_long_wavelengths": 0.365, "birefringence_at_589_nm": 0.547, "abbe_number": null, "onset_of_direct_absorption_at_1_per_μm_eV": 2.57, "onset_above_band_gap_eV": 0.16, "onset_of_direct_absorption_at_10_per_μm_eV": 2.63, "direct_absorption_at_589_nm_per_μm": 0, "efficiency_of_an_ideal_solar_cell_0.5_μm_thick_by_direct_absorption_percent": 10.4}, "structure": {"cell": {"a": 8.909, "b": 13.42, "c": 5.981, "beta": 114.75}, "sites": [["Se", "4a", 0, 0.0622, 0], ["Se", "4a", 0.1406, 0.3355, 0.477], ["Se", "4a", 0.368, 0.1548, 0.9423], ["S", "4a", 0.2218, 0.179, 0.5437], ["S", "4a", 0.3651, 0.4371, 0.1092]], "relaxed_in": "r²SCAN+rVV10", "starting_structure": "a calculated one from the Open Quantum Materials Database"}, "ground_state": {"method": "r²SCAN+rVV10", "program": "dft", "energy_above_hull_meV_per_atom": 121, "magnetic_order": "none"}, "notes_on_the_results": {"notes": ["Every transition is moved up by 0.66 eV, which makes the least direct gap 2.57 eV, as in HSE06. The band gap in HSE06 is 2.40 eV, and without phonons nothing is absorbed between the two.", "The transition across r²SCAN+rVV10's least direct gap, at a point near k = (0.23, 0, −0.1), is weak: its Kane energy 2|p|²/m is 0.65 eV, as a mean over polarisations. The first transition at that point whose mean Kane energy is 1 eV or more lies 0.56 eV higher. But absorption is strong just above that gap, so the transition across the least direct gap doesn't describe the edge.", "The polarisations' onsets lie close together: their spread, from where one reaches 1 per μm to where all do, is 0.06 eV.", "Up to 10 eV, the mean ε₂, smoothed, has 5 peaks, of which the lowest in energy and the most prominent are 5.4 at 3.0 eV, 5.3 at 5.1 eV, 4.3 at 6.5 eV and 6.0 at 8.4 eV.", "The mean index rises by 0.6110 from 656 to 486 nm, for an Abbe number of 2.7, which doesn't count, since the crystal absorbs at or near those wavelengths.", "Sunlight (AM1.5G) offers 7.5 mA/cm² above the band gap of 2.40 eV, of which a film 500 nm thick on a mirror, with no reflection at its front, absorbs 5.4 by direct transitions. With only the radiative loss of a perfect absorber with that gap, a film's efficiency would be 10.4%.", "The remaining notes are on the crystal's structure and ground state.", "The crystal's relaxation moved far from the starting structure."]}, "run_times": {"this_property": ["HSE06 single point with band energies (10 atoms, 36 k-points, bands at 9 k-points): 46 s on 16 vCPUs (AMD EPYC).", "r²SCAN+rVV10 single point with independent-particle optics, 2 runs (10 atoms, 60 k-points): 55 s (1 k-point for the optics, 20 empty bands) and 10 min (57 empty bands) on 4 vCPUs (AMD EPYC).", "Together these used 58 vCPU-minutes."]}}